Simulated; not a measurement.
{"formula": "Mg2VF6", "space_group": "P4_2/mnm", "property": "band gap", "method": {"name": "HSE06, without phonons or spin–orbit coupling", "program": "dft", "known_error": "In our tests on 44 magnetic insulators of 3d metals, HSE06 missed the measured gap, mostly an edge of absorption, by 0.7 eV on average, and was usually too wide."}, "notes": ["Excitations within a partly filled d shell can absorb light far below this gap.", "The remaining notes are on the crystal's structure and ground state.", "r²SCAN+U can choose the wrong magnetic order, or give one to a crystal that really has none."], "caution": "The crystal's structure or ground state is in some doubt; see the notes after the results.", "structure": {"cell": {"a": 4.692, "c": 9.321}, "sites": [["Mg", "4e", 0, 0, 0.3332], ["V", "2a", 0, 0, 0], ["F", "4f", 0.3116, 0.3116, 0], ["F", "8j", 0.2996, 0.2996, 0.3265]], "relaxed_in": "r²SCAN+U (U = 1 eV on V)", "starting_structure": "a calculated one from the Alexandria database"}, "values": {"band_gap_eV": 3.89, "gap_type": "direct", "valence_top_at": "Γ", "conduction_bottom_at": "Γ", "least_direct_gap_eV": 3.89, "sizes_of_the_largest_moments_within_atomic_spheres_μB": {"V": 2.28}}, "ground_state": {"method": "r²SCAN+U", "program": "dft", "energy_above_hull_meV_per_atom": 4, "band_gap_eV": 2.87, "magnetic_order": "ferromagnetic", "kind_of_order_is_decided_in_this_method": false}, "notes_on_the_results": {"notes": ["Both edges belong to the majority spin.", "The remaining notes are on the crystal's structure and ground state.", "The magnetic order is undecided, since the lowest states are too close to rank with confidence.", "The gap depends on the order: in r²SCAN+U and on the same k-points, another state, with opposed spins and no net moment, has a gap that is 0.16 eV wider."]}, "run_times": {"this_property": ["HSE06 single point with band energies (18 atoms, 75 k-points, bands at 5 k-points, spin-polarised): 54 s on 16 vCPUs (AMD EPYC)."]}}